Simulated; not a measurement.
{"formula": "SnB2S4", "space_group": "P2_1/c", "property": "relaxed structure and formation energy", "method": {"name": "r²SCAN", "program": "dft", "known_error": "On compounds other than oxides and halides in our tests, it missed measured formation enthalpies by 0.06 eV per atom and volumes by 1.6% on average. Its competing phases and elements may have used any of our builds. Put on one zero, their energies agreed within 0.13 meV per atom in nine of ten, but about one magnetic run in fifty ended in another state."}, "notes": ["A learned potential took the relaxation's first steps, and DFT finished it. No distortion of lower symmetry was looked for, except any that an order of spins or orbitals brings, so the crystal may be unstable against one.", "The values with spin–orbit coupling rest on a further run, with no atom moved. All the others leave it out.", "The hull is built from a list of measured and predicted phases of these elements, in the same method. Most of those were relaxed by a learned potential and then loosely by DFT, which in a few left the potential's cell as it was.", "A label such as B1 counts that element's sites, in the structure's order.", "Our list of phases has no other structure of this formula, so none was compared.", "The gap in r²SCAN is typically 20 to 30% too narrow, by our tests."], "structure": {"cell": {"a": 6.526, "b": 14.295, "c": 6.06, "beta": 111.56}, "sites": [["Sn", "4e", 0.2196, 0.1113, 0.2548], ["B", "4e", 0.2713, 0.7281, 0.8214], ["B", "4e", 0.4686, 0.5803, 0.5816], ["S", "4e", 0.0874, 0.7374, 0.0051], ["S", "4e", 0.2668, 0.0062, 0.8578], ["S", "4e", 0.3771, 0.6003, 0.8445], ["S", "4e", 0.4679, 0.1952, 0.0406]], "relaxed_in": "r²SCAN", "before_relaxation": {"source": "a guess, made by putting other elements into another crystal's structure, and relaxing or resizing it with learned potentials", "space_group": "P2_1/c", "cell": {"a": 6.496, "b": 14.25, "c": 6.067, "beta": 110.09}, "sites": [["Sn", "4e", 0.2162, 0.1117, 0.2588], ["B", "4e", 0.2734, 0.7277, 0.829], ["B", "4e", 0.4692, 0.5804, 0.5832], ["S", "4e", 0.0902, 0.7388, 0.0168], ["S", "4e", 0.2671, 0.0066, 0.8672], ["S", "4e", 0.3814, 0.5999, 0.8507], ["S", "4e", 0.4686, 0.195, 0.0424]]}}, "values": {"formation_energy_eV_per_atom": -0.477, "energy_above_hull_meV_per_atom": 19, "cohesive_energy_eV_per_atom": 4.4, "band_gap_eV": 1.98, "gap_is_direct": false, "least_direct_gap_eV": 2.0, "density_g_per_cm3": 3.39, "volume_Å3_per_atom": 18.78, "magnetic_order": "none", "formation_energy_with_spin_orbit_eV_per_atom": -0.473, "band_gap_with_spin_orbit_eV": 1.95, "least_direct_gap_with_spin_orbit_eV": 1.97, "dimensions_of_bonding": 3, "is_polar": false, "nearest_neighbours_Å": {"B–S": 1.91, "Sn–S": 2.7}, "neighbours": {"Sn": "5 S at 2.70 to 3.18 Å [3 more S at 3.35 to 3.43 Å]", "B1 and B2": "4 S at 1.91 to 1.95 Å", "S1 and S2": "2 B at 1.91 to 1.95 Å (84 to 108° apart) and 1 Sn at 2.95 to 2.98 Å", "S3": "2 B at 1.92 and 1.94 Å (107° apart) and 2 Sn at 2.85 and 3.18 Å", "S4": "2 B at 1.91 and 1.94 Å (112° apart) and 1 Sn at 2.70 Å"}, "shortest_distances_of_other_pairs_Å": {"Sn–B": 3.4}, "lowest_mixture_of_other_formulas": [{"formula": "B2S3", "space_group": "Cm", "share_of_atoms": 0.714, "formation_energy_eV_per_atom": -0.5, "structure_is_from": "our own calculations"}, {"formula": "SnS", "space_group": "Pnma", "share_of_atoms": 0.286, "formation_energy_eV_per_atom": -0.488, "structure_is_from": "the Materials Project"}], "energy_above_that_mixture_meV_per_atom": 19}, "notes_on_the_results": {"notes": ["Through its 5 S, Sn shares edges with 1 Sn and 2 B, and corners with 6 B. Through its 4 S, B1 shares corners with 5 Sn and 4 B (B–S–B 107 to 112°). Through its 4 S, B2 shares edges with 2 Sn and 1 B, and corners with 1 Sn and 2 B (B–S–B 107 to 112°).", "The formation energy is relative to grey Sn, α-rhombohedral B and orthorhombic S₈.", "The relaxed crystal is itself among the listed phases, one built by analogy with a form of SrB₂S₄.", "No moments survive from a start with parallel spins.", "The band gap is indirect, from a point near k = (0.09, 0, 0.09) to the zone-boundary point k = (0.5, 0, 0). The least direct gap lies at the zone-boundary point k = (0.5, 0, 0). Here k is in the reciprocal axes of the conventional cell."]}, "run_times": {"relaxation_and_ground_state": ["The learned potential PET-MAD, first guess at the structure, which DFT may not use (28 atoms): 14 s on 4 vCPUs (AMD EPYC).", "r²SCAN single point (28 atoms, 20 k-points, spin-polarised): 6 s on 16 vCPUs (AMD EPYC).", "r²SCAN single point (28 atoms, 12 k-points): 10 s on 4 vCPUs (AMD EPYC).", "r²SCAN relaxation, 2 runs (28 atoms): 14 s (80 k-points, 2 steps) and 21 s (20 k-points, 10 steps) on 16 vCPUs (AMD EPYC).", "r²SCAN single point with band energies, 2 runs (28 atoms, 20 k-points): 11 s (bands at 36 k-points) and 17 s (bands at 55 k-points) on 16 vCPUs (AMD EPYC).", "r²SCAN+SOC single point with band energies (28 atoms, 12 k-points, bands at 14 k-points): 20 s on 16 vCPUs (AMD EPYC).", "Together these used 25 vCPU-minutes."]}}